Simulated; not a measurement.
{"formula": "SiO2", "space_group": "P6_3/mmc", "property": "spin–orbit splittings at the band edges", "method": {"name": "r²SCAN with spin–orbit coupling", "program": "dft", "known_error": "In our tests on 11 semiconductors with no atom heavier than tellurium, r²SCAN's split-off energies were typically 5% under the measured ones (in Carrier and Wei, arXiv:cond-mat/0403409), while its gaps are usually too narrow, and its spin splittings have had only one test against measurement (Sakano et al., arXiv:1205.3005)."}, "notes": ["The bands, and so the gap, were made self-consistent with spin–orbit coupling, with no atom moved.", "The crystal has an inversion, which with time reversal keeps every level twofold, so no band's spins are split.", "The remaining notes are on the crystal's structure and ground state.", "The gap in r²SCAN is typically 20 to 30% too narrow, by our tests."], "caution": "The crystal's structure or ground state is in some doubt; see the notes after the results.", "values": {"r²SCAN_gap_without_the_coupling_eV": 6.06, "r²SCAN_gap_with_the_coupling_eV": 6.05, "valence_top_at": "Γ", "conduction_bottom_at": "Γ", "valence_spin_splitting_meV": 0, "valence_spin_splitting_coefficient_α_eV_Å": 0, "conduction_spin_splitting_meV": 0, "conduction_spin_splitting_coefficient_α_eV_Å": 0}, "measured": ["Measured on SiO2 (quartz, P3121): band gap 9.3 eV (single crystal, 298 K, indirect).", "Measured on SiO2 (phase not stated): band gap 9.0 eV (indirect).", "Measured on SiO2 (α-quartz, P3121): band gap 8.9 eV."], "structure": {"cell": {"a": 5.235, "c": 8.539}, "sites": [["Si", "4f", "1/3", "2/3", 0.0624], ["O", "2c", "1/3", "2/3", 0.25], ["O", "6g", 0.5, 0, 0]], "relaxed_in": "r²SCAN", "starting_structure": "a calculated one from the Materials Project"}, "ground_state": {"method": "r²SCAN", "program": "dft", "energy_above_hull_meV_per_atom": 24, "magnetic_order": "none"}, "notes_on_the_results": {"notes": ["Without the coupling, neither edge is a threefold level that lies clear of the other bands, so no split-off energy is given.", "The remaining notes are on the crystal's structure and ground state.", "The crystal lies 24 meV per atom above another structure of this formula, a measured one (COD 9005017) in space group P3_221."]}, "run_times": {"this_property": ["r²SCAN+SOC single point with band energies (12 atoms, 75 k-points, with a search for the band edges): 37 s on 16 vCPUs (AMD EPYC)."]}}